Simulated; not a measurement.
{"formula": "Ge4Se3S", "space_group": "P-1", "property": "a dopant's or impurity's charge states, levels and formation energy", "of": {"defect": "Si on Se's site", "site": ["Se", "2i", 0.3033, 0.2989, 0.3545]}, "series": ["Guests on Se's site in Ge4Se3S (P-1)", "Si on Se's site in different crystals"], "results": {"r²SCAN+rVV10": {"method": {"name": "r²SCAN+rVV10 supercell at one k-point, searched from several starting structures in PBEsol, corrected for its size, and set against HSE06's band edges, with the energies of the states that are stable or nearly so from a larger supercell of 144 atoms at four k-points", "program": "VASP 6.6.1 for the supercells and the alignment of the band edges, and our DFT code for the host's permittivities, gap in HSE06 and competing phases, with our own scripts for the search, the relaxations and the size correction", "known_error": "As it's run here, against 16 measured levels of s and p elements on a site (12 in Si or Ge), this method was 0.09 eV off on average, or 7% of the gap (34% at worst), where guessing mid-gap is 31% off. That passed our mark. It gave no value for 2 more. The tests of the method as it's run here weren't blind: the calculation, and our rules for which values count, were refined after results on those cases had been seen, though nothing was fitted to them. Formation energies were checked only for 8 interstitial 3d metals in Si, and were 0.43 eV (16%) from measured ones on average, and mostly too low.", "formation_energies": "They are VASP's, all raised by 0.02 eV, which is our DFT code's difference from it on single points at a charge of −2, each with its own elements. That is because VASP's PAW files here are lighter."}, "values": {"host_band_gap_in_HSE06_eV": 1.46, "stable_charges": [4, 2, 0, -2], "further_charges_may_be_stable": true, "transition_levels": [{"charges": "+4/+2", "above_valence_band_eV": 0.05, "below_conduction_band_eV": 1.41}, {"charges": "+2/0", "above_valence_band_eV": 0.22, "below_conduction_band_eV": 1.24}, {"charges": "0/-2", "above_valence_band_eV": 0.52, "below_conduction_band_eV": 0.93}], "formation_energy_with_fermi_level_at_valence_band_top_eV": {"+4": 2.67, "+3": 2.77, "+2": 2.77, "0": 3.21, "-1": 3.74, "-2": 4.25}, "formation_energy_with_fermi_level_in_mid_gap_eV": 2.8, "growth_for_these_energies": {"favours_the_defect": "most", "chemical_potentials_from_elements_at_0_K_eV": {"Si": -1.06, "Se": -0.48}, "in_equilibrium_with": ["the phases into which the crystal would decompose, in its place", "elemental Ge", "solid GeSe from Alexandria", "solid GeS₂ from the Materials Project", "solid GeSiS₄ from Alexandria"]}}, "bader_charges": {"method": "Bader's partition of r²SCAN+rVV10's density in our DFT code, on VASP's structures and spins, in units of e. They are usually much smaller than formal charges.", "by_the_cell's_charge": {"+4": {"guest": 0.68, "atom_that_it_replaces": -0.68, "nearest_neighbours": [{"element": "Ge", "count": 3, "mean_charge": 0.74, "in_the_perfect_crystal": 0.74}, {"element": "Se", "count": 1, "mean_charge": -0.66, "in_the_perfect_crystal": -0.68}, {"element": "S", "count": 1, "mean_charge": -0.87}]}, "+2": {"guest": 0.6, "atom_that_it_replaces": -0.68, "nearest_neighbours": [{"element": "Ge", "count": 2, "mean_charge": 0.55, "in_the_perfect_crystal": 0.74}, {"element": "Se", "count": 2, "mean_charge": -0.75, "in_the_perfect_crystal": -0.68}]}, "0": {"guest": -0.02, "atom_that_it_replaces": -0.68, "nearest_neighbours": [{"element": "Ge", "count": 4, "mean_charge": 0.52, "in_the_perfect_crystal": 0.73}]}, "−2": {"guest": -0.13, "atom_that_it_replaces": -0.68, "nearest_neighbours": [{"element": "Ge", "count": 4, "mean_charge": 0.4, "in_the_perfect_crystal": 0.73}]}}}, "second_code": {"method": "Our DFT code repeated the stable states in r²SCAN+rVV10 as single points on VASP's structures and spins, with its own PAW files and its own energies of the elements. It then searched each for a lower electronic state, with the spin free and the atoms held. The structures, the band edges, any change in a larger supercell and any hydrogen-like estimate are taken from the first calculation, so those aren't checked.", "levels_above_valence_band": {"(+4/+2)": {"VASP_eV": 0.05, "dft_eV": 0.04, "difference_as_percent_of_the_gap": -0.2}, "(+2/0)": {"VASP_eV": 0.22, "dft_eV": 0.22, "difference_as_percent_of_the_gap": 0.0}, "(0/−2)": {"VASP_eV": 0.52, "dft_eV": 0.53, "difference_as_percent_of_the_gap": 0.4}}, "formation_energy_from_the_elements_in_mid_gap": {"VASP_eV": 2.2, "dft_eV": 2.22, "difference_as_percent": 1.0}, "search_by_charge": {"+4": "It found no state more than 0.05 eV lower.", "+2": "It found no state more than 0.05 eV lower.", "0": "It found no state more than 0.05 eV lower.", "−2": "It found no state more than 0.05 eV lower."}}, "g0w0": {"method": "Our DFT code ran G₀W₀ from r²SCAN, without spin–orbit coupling, on the host's own cell, with a k-mesh of 3×3×2, and on the defect's closed shells, with the supercell's 64 sites and one k-point. A closed shell's quasiparticle gives the level with the atoms held, and our own code corrects that for the cell's size, taking its charge as a point. VASP's energy of the relaxation that follows is added where an electron leaves, and subtracted where one arrives. A level that takes several electrons at once is the mean of its steps. These levels weren't converged in the cell's size or checked against measurements, and a d or f level can depend strongly on the functional from which G₀W₀ starts.", "host's_gap_eV": 1.6, "levels": {"(0/−2)": {"r²SCAN+rVV10's_level_as_percent_of_HSE06's_gap": 36, "G₀W₀'s_level_above_its_valence_band_eV": 0.64, "as_percent_of_its_gap": 40, "steps": [{"from_charge": 0, "to_charge": -1, "G₀W₀'s_level_with_the_atoms_held_eV": 0.93, "r²SCAN+rVV10's_relaxation_energy_eV": 0.19, "change_in_a_larger_supercell_eV": -0.07}, {"from_charge": -2, "to_charge": -1, "G₀W₀'s_level_with_the_atoms_held_eV": 0.53, "r²SCAN+rVV10's_relaxation_energy_eV": 0.01, "change_in_a_larger_supercell_eV": 0.06}]}}}}, "HSE06": {"method": {"name": "HSE06 supercell at one k-point, with the atoms relaxed from where r²SCAN+rVV10 left them after a search in PBEsol, and corrected for its size, with r²SCAN+rVV10's changes of energy in a larger supercell of 144 atoms at four k-points", "program": "Our DFT code, after the semilocal runs in VASP 6.6.1, with our own scripts for the search, the relaxations and the size correction", "known_error": "As it's run here, against 18 measured levels of s and p elements on a site (13 in Si or Ge), this method was 0.08 eV off on average, or 9% of the gap (36% at worst), and mostly too high, where guessing mid-gap is 32% off. That passed our mark. The tests of the method as it's run here weren't blind: the calculation, and our rules for which values count, were refined after results on those cases had been seen, though nothing was fitted to them."}, "values": {"host_band_gap_eV": 1.47, "stable_charges": [4, 2, 0, -1, -2], "further_charges_may_be_stable": true, "transition_levels": [{"charges": "+4/+2", "above_valence_band_eV": 0.13, "below_conduction_band_eV": 1.33}, {"charges": "+2/0", "above_valence_band_eV": 0.32, "below_conduction_band_eV": 1.14}, {"charges": "0/-1", "above_valence_band_eV": 0.58, "below_conduction_band_eV": 0.88}, {"charges": "-1/-2", "above_valence_band_eV": 0.6, "below_conduction_band_eV": 0.87}], "capture_of_a_carrier": {"check_of_the_relaxation_energy": {"method": "r²SCAN+rVV10 in VASP, on its own structures, corrected for each cell's size", "in_the_first_supercell_at_one_k_point_eV": 0.64, "in_144_atoms_with_four_k_points_eV": 0.51, "note": "If the defect's level is nearly degenerate, those four can hide a real Jahn–Teller distortion, and that cell's value may itself be too low."}, "charge_before": -1, "captures": "electron", "zero_phonon_line_eV": 0.87, "relaxation_energy_eV": 0.6, "classical_barrier_to_nonradiative_capture_eV": 0.03, "emission_peak_if_radiative_eV": null, "emission_width_at_300_K_eV": null}}}, "DD-RSH-CAM": {"method": {"name": "DD-RSH-CAM supercell at one k-point, with the atoms relaxed from where r²SCAN+rVV10 left them after a search in PBEsol, and corrected for its size, with r²SCAN+rVV10's changes of energy in a larger supercell of 144 atoms at four k-points", "program": "Our DFT code, after the semilocal runs in VASP 6.6.1, with our own scripts for the search, the relaxations and the size correction", "known_error": "As it's run here, against 16 measured levels of s and p elements on a site (13 in Si or Ge), this method was 0.10 eV off on average, or 10% of the gap (42% at worst), and mostly too high, where guessing mid-gap is 31% off. That passed our mark. It gave no value for 2 more. The tests of the method as it's run here weren't blind: the calculation, and our rules for which values count, were refined after results on those cases had been seen, though nothing was fitted to them."}, "values": {"host_band_gap_eV": 1.41, "stable_charges": [4, 2, 0, -1, -2], "further_charges_may_be_stable": true, "transition_levels": [{"charges": "+4/+2", "above_valence_band_eV": 0.14, "below_conduction_band_eV": 1.27}, {"charges": "+2/0", "above_valence_band_eV": 0.31, "below_conduction_band_eV": 1.1}, {"charges": "0/-1", "above_valence_band_eV": 0.59, "below_conduction_band_eV": 0.82}, {"charges": "-1/-2", "above_valence_band_eV": 0.62, "below_conduction_band_eV": 0.79}], "capture_of_a_carrier": {"check_of_the_relaxation_energy": {"method": "r²SCAN+rVV10 in VASP, on its own structures, corrected for each cell's size", "in_the_first_supercell_at_one_k_point_eV": 0.64, "in_144_atoms_with_four_k_points_eV": 0.51, "note": "If the defect's level is nearly degenerate, those four can hide a real Jahn–Teller distortion, and that cell's value may itself be too low."}, "charge_before": -1, "captures": "electron", "zero_phonon_line_eV": 0.79, "relaxation_energy_eV": 0.53, "classical_barrier_to_nonradiative_capture_eV": 0.03, "emission_peak_if_radiative_eV": null, "emission_width_at_300_K_eV": null}}}}, "formation_energy_from_the_elements_in_mid_gap": {"about": "The guest comes from its element at 0 K, and any atom that it replaces returns to its own, so no compound limits their chemical potentials. The Fermi level is in the middle of HSE06's gap, and each method has its own lowest charge there. The elements have r²SCAN's structures and magnetic orders in each method, but for weak moments and moves worth under 0.05 eV, and any change that r²SCAN found in a larger supercell is added in each. Unless it's noted otherwise, the r²SCAN and rev-vdW-DF2 values are VASP's, shifted by our DFT code's difference from it on single points in r²SCAN. The HSE06 value comes from the same code and supercells as its levels, with no dispersion forces. The rev-vdW-DF2 value comes from single points in VASP on r²SCAN's structures and spins, at each charge within 0.5 eV of the lowest in r²SCAN. HSE06's and rev-vdW-DF2's formation energies haven't been checked against measurements.", "r²SCAN+rVV10": {"program": "VASP, shifted towards our DFT code", "charge": -2, "energy_eV": 2.22}, "HSE06": {"program": "our DFT code", "charge": -2, "energy_eV": 2.36, "by_charge_with_fermi_level_at_valence_band_top_eV": {"+4": 1.73, "+2": 2.0, "0": 2.64, "−1": 3.23, "−2": 3.83}}, "rev-vdW-DF2": {"program": "VASP, shifted towards our DFT code", "charge": -2, "energy_eV": 2.25}, "agreement": {"on_the_sign": "they agree", "spread_eV": 0.14, "spread_as_percent_of_the_mean_size": 6}}, "explaining_quantities": {"about": "These are for the first supercell, and the charges that came out stable, except those whose energy is only an estimate. Each functional relaxes from the last one's structure, and stops once it's predicted to gain under 8 meV more (16 in r²SCAN, after its first step), so distances may be a few hundredths of an Å off its own minimum, or still the last one's. One k-point can split bonds that should be equal, by as much as 6% for a soft centre in a narrow gap, and so a splitting of that size doesn't show a real distortion. A guest's move off its site may be false too. Orbitals are Kohn–Sham ones at the supercell's one k-point, which misses the band edges, and count from that functional's own valence-band top with no correction for the cell's charge, so they aren't transition levels. The nearest atoms needn't all be bonded.", "host_band_edges_on_r²SCAN+rVV10's_structure_with_the_mean_potentials_aligned": {"r²SCAN+rVV10": {"valence_band_top_eV": 0.0, "conduction_band_bottom_eV": 1.1}, "HSE06": {"valence_band_top_eV": -0.16, "conduction_band_bottom_eV": 1.3}}, "host_static_permittivity_in_r²SCAN_principal_values": [17.0, 17.6, 21.9], "r²SCAN+rVV10": {"moments_and_shares": "within VASP's atomic spheres", "nearest_atoms_of_the_replaced_atom_Å": {"Ge": [2.56, 2.57, 2.57]}, "by_charge": {"+4": {"nearest_atoms_Å": {"Ge": [2.46, 2.72, 2.75], "S": [2.5], "Se": [2.57]}, "guest_off_its_site_Å": 2.0, "largest_move_of_a_host_atom_Å": 0.77, "the_cell's_moment_μB": 0, "highest_filled_orbital": {"eV": -0.19, "percent_on_the_guest": 3}, "lowest_empty_orbital": {"eV": 0.81, "percent_on_the_guest": 7}}, "+2": {"nearest_atoms_Å": {"Se": [2.44, 2.44], "Ge": [2.47, 2.66, 3.03]}, "guest_off_its_site_Å": 0.98, "largest_move_of_a_host_atom_Å": 0.91, "the_cell's_moment_μB": 0, "highest_filled_orbital": {"eV": -0.06, "percent_on_the_guest": 8}, "lowest_empty_orbital": {"eV": 1.18, "percent_on_the_guest": 4}}, "0": {"nearest_atoms_Å": {"Ge": [2.46, 2.51, 2.53, 2.98, 3.02]}, "guest_off_its_site_Å": 0.2, "largest_move_of_a_host_atom_Å": 0.43, "the_cell's_moment_μB": 0, "highest_filled_orbital": {"eV": -0.05, "percent_on_the_guest": 6}, "lowest_empty_orbital": {"eV": 0.54, "percent_on_the_guest": 17}}, "-2": {"nearest_atoms_Å": {"Ge": [2.46, 2.47, 2.47, 2.48]}, "guest_off_its_site_Å": 0.09, "the_cell's_moment_μB": 0, "highest_filled_orbital": {"eV": 0.13, "percent_on_the_guest": 9}, "lowest_empty_orbital": {"eV": 1.23, "percent_on_the_guest": 0}}}}, "HSE06": {"moments_and_shares": "Hirshfeld's and Voronoi's, in our DFT code", "nearest_atoms_of_the_replaced_atom_Å": {"Ge": [2.56, 2.56, 2.57]}, "by_charge": {"+4": {"nearest_atoms_Å": {"Ge": [2.44, 2.76, 2.79], "S": [2.47], "Se": [2.55]}, "guest_off_its_site_Å": 2.05, "largest_move_of_a_host_atom_Å": 0.78, "the_cell's_moment_μB": 0, "highest_filled_orbital": {"eV": -0.18, "percent_on_the_guest": 5}, "lowest_empty_orbital": {"eV": 1.22, "percent_on_the_guest": 10}}, "+2": {"nearest_atoms_Å": {"Se": [2.42, 2.43], "Ge": [2.46, 2.66]}, "guest_off_its_site_Å": 0.98, "largest_move_of_a_host_atom_Å": 0.92, "the_cell's_moment_μB": 0, "highest_filled_orbital": {"eV": -0.04}, "lowest_empty_orbital": {"eV": 1.55, "percent_on_the_guest": 4}}, "0": {"nearest_atoms_Å": {"Ge": [2.46, 2.51, 2.52, 3.02, 3.07]}, "guest_off_its_site_Å": 0.19, "largest_move_of_a_host_atom_Å": 0.42, "the_cell's_moment_μB": 0, "highest_filled_orbital": {"eV": -0.04, "percent_on_the_guest": 8}, "lowest_empty_orbital": {"eV": 0.9, "percent_on_the_guest": 25}}, "-1": {"nearest_atoms_Å": {"Ge": [2.46, 2.5, 2.51, 2.92, 2.98]}, "guest_off_its_site_Å": 0.19, "largest_move_of_a_host_atom_Å": 0.38, "the_cell's_moment_μB": 1, "moment_on_the_guest_μB": 0.27, "highest_filled_orbital": {"eV": 0.32, "percent_on_the_guest": 20}, "lowest_empty_orbital": {"eV": 1.0, "percent_on_the_guest": 22}}, "-2": {"nearest_atoms_Å": {"Ge": [2.46, 2.47, 2.48, 2.51]}, "guest_off_its_site_Å": 0.08, "largest_move_of_a_host_atom_Å": 0.84, "the_cell's_moment_μB": 0, "highest_filled_orbital": {"eV": 0.18, "percent_on_the_guest": 13}, "lowest_empty_orbital": {"eV": 1.62, "percent_on_the_guest": 1}}}}, "DD-RSH-CAM": {"moments_and_shares": "Hirshfeld's and Voronoi's, in our DFT code", "nearest_atoms_of_the_replaced_atom_Å": {"Ge": [2.56, 2.57, 2.57]}, "by_charge": {"+4": {"nearest_atoms_Å": {"Ge": [2.45, 2.75, 2.78], "S": [2.48], "Se": [2.56]}, "guest_off_its_site_Å": 2.04, "largest_move_of_a_host_atom_Å": 0.77, "the_cell's_moment_μB": 0, "highest_filled_orbital": {"eV": -0.17, "percent_on_the_guest": 4}, "lowest_empty_orbital": {"eV": 1.2, "percent_on_the_guest": 10}}, "+2": {"nearest_atoms_Å": {"Se": [2.43, 2.43], "Ge": [2.47, 2.67]}, "guest_off_its_site_Å": 0.98, "largest_move_of_a_host_atom_Å": 0.92, "the_cell's_moment_μB": 0, "highest_filled_orbital": {"eV": -0.03, "percent_on_the_guest": 10}, "lowest_empty_orbital": {"eV": 1.52, "percent_on_the_guest": 4}}, "0": {"nearest_atoms_Å": {"Ge": [2.47, 2.52, 2.53, 3.0, 3.05]}, "guest_off_its_site_Å": 0.19, "largest_move_of_a_host_atom_Å": 0.42, "the_cell's_moment_μB": 0, "highest_filled_orbital": {"eV": -0.03, "percent_on_the_guest": 8}, "lowest_empty_orbital": {"eV": 0.9, "percent_on_the_guest": 23}}, "-1": {"nearest_atoms_Å": {"Ge": [2.47, 2.51, 2.52, 2.9, 2.96]}, "guest_off_its_site_Å": 0.2, "largest_move_of_a_host_atom_Å": 0.38, "the_cell's_moment_μB": 1, "moment_on_the_guest_μB": 0.25, "highest_filled_orbital": {"eV": 0.32, "percent_on_the_guest": 19}, "lowest_empty_orbital": {"eV": 0.97, "percent_on_the_guest": 21}}, "-2": {"nearest_atoms_Å": {"Ge": [2.47, 2.47, 2.49, 2.52]}, "guest_off_its_site_Å": 0.07, "largest_move_of_a_host_atom_Å": 0.83, "the_cell's_moment_μB": 0, "highest_filled_orbital": {"eV": 0.18, "percent_on_the_guest": 12}, "lowest_empty_orbital": {"eV": 1.58, "percent_on_the_guest": 1}}}}}, "structure": {"host": {"relaxed_in": "r²SCAN+rVV10", "relaxed_by": "our DFT code", "cell": {"a": 5.879, "b": 5.879, "c": 11.485, "alpha": 101.76, "beta": 102.22, "gamma": 100.71}, "sites": [["Ge", "2i", 0.1277, 0.246, 0.1248], ["Ge", "2i", 0.2418, 0.616, 0.6208], ["Ge", "2i", 0.2437, 0.8702, 0.3798], ["Ge", "2i", 0.3627, 0.2547, 0.8678], ["Se", "2i", 0.2075, 0.697, 0.1512], ["Se", "2i", 0.2975, 0.8064, 0.8498], ["Se", "2i", 0.3033, 0.2989, 0.3545], ["S", "2i", 0.1889, 0.2112, 0.6502]], "starting_structure": "an ordered model of a disordered alloy, made by putting other elements into a structure from the Materials Project or the Crystallography Open Database and relaxing it with the learned potential PET-OMat"}, "defect_in_r²SCAN+rVV10": {"supercell_vectors_Å": [[-11.759, 0.017, -0.021], [3.539, -2.952, -10.849], [-3.71, -11.548, 0.007]], "the_16_nearest_atoms_from_the_guest_by_charge_Å": {"+4": [["Ge", 1.5, -1.14, 1.59], ["S", -1.96, -0.56, 1.45], ["Se", 0.18, 2.14, 1.41], ["Ge", -0.7, -2.25, -1.37], ["Ge", 2.05, 1.15, -1.43], ["Ge", -2.37, 1.88, 1.27], ["S", 2.7, -2.21, -1.67], ["Se", 0.85, -0.61, 3.86], ["S", 3.72, -0.61, 1.58], ["Se", 1.41, -3.55, 1.59], ["S", -3.06, -2.32, -1.61], ["S", 1.69, 3.47, -1.69], ["Ge", 3.6, 1.84, 1.27], ["Ge", -1.15, -3.9, 1.3], ["Se", -0.27, -2.1, -3.83], ["Ge", -1.68, -0.95, 3.94]], "+2": [["Se", 1.9, -0.27, -1.51], ["Se", -0.96, 2.05, -0.93], ["Ge", 1.66, 0.59, 1.74], ["Ge", -0.65, -2.49, 0.67], ["Ge", -1.52, 0.09, -2.62], ["S", 1.92, 2.81, 0.85], ["Ge", 1.45, 2.89, -1.52], ["Se", -0.13, -3.22, -1.7], ["Ge", 2.35, -2.79, -1.77], ["Ge", -1.95, 3.23, 1.5], ["Se", 0.4, 1.36, 3.87], ["Se", -3.79, -0.26, -1.62], ["Ge", -4.08, 0.29, 0.96], ["Ge", -2.13, 0.85, 3.54], ["S", 2.81, -3.11, 0.62], ["Ge", 1.53, -1.94, 3.52]], "0": [["Ge", -0.36, 0.24, -2.42], ["Ge", -0.07, -2.4, 0.73], ["Ge", 2.38, 0.5, 0.7], ["Ge", -0.82, 2.86, 0.16], ["Ge", -3.0, 0.24, 0.18], ["Se", 0.66, -2.88, -1.8], ["Se", 3.04, -0.1, -1.83], ["Ge", -1.37, 1.05, 3.11], ["Se", -0.39, 2.77, -2.29], ["Se", -2.85, -0.18, -2.28], ["S", 2.48, 2.88, 0.12], ["S", -2.37, -2.98, 0.12], ["Se", 1.17, 1.45, 3.33], ["S", -1.28, -1.37, 3.37], ["S", -3.2, 2.62, 0.02], ["Ge", 2.29, -1.83, 2.98]], "-2": [["Ge", -0.41, 0.32, -2.41], ["Ge", -0.01, -2.45, 0.31], ["Ge", -1.16, 0.87, 2.0], ["Ge", 2.42, 0.46, 0.31], ["Ge", -1.0, 3.14, 0.11], ["Ge", -3.29, 0.38, 0.08], ["Se", 1.19, 1.52, 3.06], ["S", -1.36, -1.45, 3.05], ["Se", 0.5, -2.88, -2.21], ["Se", 2.94, -0.01, -2.2], ["Se", -0.52, 2.87, -2.35], ["Se", -2.93, -0.06, -2.37], ["S", -2.42, -2.9, -0.12], ["S", 2.44, 2.9, -0.11], ["Ge", 2.13, -1.66, 2.8], ["S", -3.38, 2.79, -0.19]]}}}, "notes": {"on all the methods": ["Charges from +4 to −2 were calculated, in a supercell of 64 atoms whose images lie 11.8 Å apart. There, at one mean-value k-point, away from Γ, VASP relaxed 217 defect structures with PBEsol, and then, with r²SCAN+rVV10, the best at each charge that the defect held. A relaxation stops, often at its first step in the second functional, once it is predicted to gain under 4 meV more in the first or 8 meV in the second (16 after its first step), and that gain is counted. One that runs out of steps may have up to 50 meV left. The size correction (after Kumagai and Oba) uses a static permittivity of 17 to 22 by axis. Of the structures in PBEsol, 68 began from random distortions on the reported site, at charges of +4, +3, +2, +1, 0, −1 and −2, and eight of these came to no usable end. Where PBEsol left other forms near the best there, the lowest few were relaxed in r²SCAN+rVV10 too. Last, twelve in PBEsol began from the best structure of a nearby charge. That stage found no clearly lower state that is counted. Since the first supercell's size can decide between close structures, three more of them, at charges of +2 and −1, were relaxed in r²SCAN+rVV10 in a larger one too. No clearly lower state came of that. Each of three sites of Se had its own search through the charges. The numbers here are for the site Se3, on which the defect costs least in r²SCAN+rVV10, to within 0.05 eV, at a charge of 0.", "The levels on the other sites are only for information, and are from r²SCAN+rVV10's energies in the first supercell, counted from HSE06's valence-band top. On Se2 it costs 0.01 eV more in mid-gap, and has (+2/0) at 0.18 eV; (0/−2) at 0.48 eV. On Se1 it costs 0.04 eV more in mid-gap, and has (+2/0) at 0.16 eV; (0/−2) at 0.53 eV.", "No charge more positive than +4 was calculated, though it may reach one, so a level may be missing, and the formation energy too high.", "At a charge of +4 it has moved so far that it is really an interstitial beside a vacancy.", "Only the nearest neighbours are listed, so longer bonds may be left out.", "An element's sites are numbered in the order in which the structure lists them.", "Every value leaves out spin–orbit coupling, which in r²SCAN+rVV10 hardly changes the host's gap.", "The host was relaxed with its symmetry kept. On a coarser k-mesh that both codes took, VASP's gap with the supercell's PAW files differs from our DFT code's in HSE06 by −0.006 eV (−0.4%), and in DD-RSH-CAM by +0.026 eV (+1.8%).", "DD-RSH-CAM's share of exact exchange comes from the electronic permittivity in r²SCAN, and wasn't made self-consistent. Fitted to the screening in the random-phase approximation on r²SCAN's bands, its inverse range is 1.24 Å⁻¹.", "The search can still miss a lower structure. In 91 settled defects of a random sample, twelve further random starting structures at each charge that they held lowered the least energy at some Fermi level by over 0.1 eV in 11, in r²SCAN's first supercell. The median of those falls was 0.4 eV (17% of the gap), and the largest 1.9 eV. Counting unstable charges too, 27 of 424 states fell by over 0.1 eV. This record's values include no such further random structures.", "To scale any error here, 0.1 eV is 6.9% of this crystal's gap in HSE06. The tests and other runs of ours that the methods' notes cite mostly used earlier builds of the programs."], "on r²SCAN+rVV10": ["Aligned by the mean electrostatic potential, HSE06's valence-band top lies 0.16 eV below r²SCAN+rVV10's, and its conduction-band bottom 0.19 eV above r²SCAN+rVV10's, whose gap is 1.10 eV with the supercell's settings. Unless it is said below, a deep level stays put while those edges move, so its depth changes by that edge's shift.", "With r²SCAN+rVV10, VASP also relaxed the states that are stable or nearly so in a larger supercell, of 144 atoms whose images lie 15.6 Å apart, and corrected them likewise. That changed their energies by +0.02 eV at +4, −0.02 eV at +3, +0.08 eV at +2, +0.06 eV at +1, +0.10 eV at 0, +0.03 eV at −1 and +0.09 eV at −2. In that cell they and the perfect crystal were last relaxed with four k-points in place of one, which by itself changed their energies by up to 0.05 eV, except that a state with a trapped or a widely spread carrier kept one, and takes that change from a state without it. The results include those changes, while the structures and the relaxation that follows a capture are the first cell's. Any other charge takes the change of the nearest one that was repeated. Counting from the valence-band top, the first cell alone gave (+4/+2) at 0.02 eV; (+2/0) at 0.21 eV; (0/−2) at 0.53 eV.", "The level (+4/+2) takes more than one electron at once, but there the charge +3 lies 0.05 eV higher, so near that a negative U isn't shown. The level (+2/0) takes more than one electron at once (negative U), and there the charge +1 lies 0.39 eV higher. The level (0/−2) takes more than one electron at once, but there the charge −1 lies 0.00 eV higher, so near that a negative U isn't shown.", "At a charge of −2, it has 4 Ge at 2.47 Å, where Se had 3 Ge at 2.56 Å, and one Ge atom has moved 0.9 Å towards the defect's site. At a charge of 0, it has 4 Ge at 2.46 to 2.98 Å, where Se had 3 Ge at 2.56 Å. At a charge of +2, it has 2 Se at 2.44 Å and 2 Ge at 2.47 to 2.66 Å, where Se had 3 Ge at 2.56 Å (of which 1 Ge is now 3.03 Å away), and lies 1.0 Å off the site, and one Se atom has moved 0.9 Å towards the defect's site. At a charge of +4, it has 3 Ge at 2.46 to 2.75 Å, 1 S at 2.50 Å and 1 Se at 2.57 Å, where Se had 3 Ge at 2.56 Å (of which 1 Ge is now 5.25 Å away), and lies 2.0 Å off the site, and one Ge atom has moved 0.8 Å away from the defect's site.", "These energies put the crystal 31 meV per atom above its competing phases of other formulas, so it is taken as level with them, which narrows the chemical potentials' range or fixes them.", "The following capture's numbers are only for information, and aren't settled, since the energy of one of its two charges isn't. At a charge of +2 the defect can capture an electron from the conduction-band bottom, which frees 0.85 eV. The atoms then move, by 19.1 amu^½ Å in mass-weighted distance, and give 0.86 eV to phonons, which is more than that, so it gives off no light. Of that relaxation, 0.02 eV is the correction for the cell's size, mostly for the ions' polarisation beyond it. The motion and its forces are only those within the cell. The two states' parabolas cross 0.00 eV up, which is the classical barrier to capture without light. Any error in HSE06's gap passes into these energies. This capture is at the level (+2/+1), 0.61 eV above the valence-band top and 0.85 eV below the conduction-band bottom. That isn't among the levels above, since the state at a charge of +1 misses being stable by 0.39 eV where it comes nearest. In that state, with one unpaired electron, it has 4 Ge at 2.48 to 3.00 Å, where Se had 3 Ge at 2.56 Å.", "That near the valence-band top, and at so high a charge, (+4/+2) and (+2/0) may not lie in the gap at all, given the error of the correction for the cell's size.", "These numbers aren't settled, and are only for information. With the Fermi level at the valence-band top, the formation energy came out at 3.38 eV at a charge of +1.", "The level (+4/+2) lies inside r²SCAN's own valence band, and would leave the gap if it moved with that edge to HSE06's.", "The chemical potentials rest on energies at 0 K in r²SCAN+rVV10, by our DFT code, of the elements, the host and any competing phases, each relaxed within its symmetry and searched for lower magnetic states in small cells. Those phases were picked from lists of known and predicted crystals by earlier calculations and learned potentials' estimates, so one may have been missed. Unmeasured cells that seem to be only the host with a little of the guest weren't counted.", "The potentials depend on a compound of which our lists have no measured structure. If it isn't really so stable, the defect would usually cost less."], "on HSE06": ["Our DFT code then relaxed the perfect cell and eight of the defect's structures in HSE06, on the same lattice but without dispersion forces. The perfect cell's atoms moved by up to 0.02 Å, which gained 0.02 eV, and the defect's structures were given the same moves beforehand. The valence-band top and the gap of 1.47 eV are HSE06's by our DFT code for the crystal's own cell, whose atoms were relaxed likewise, but on a k-mesh and with its symmetry kept. That widened the gap by 0.01 eV.", "At each structure's end our DFT code searched for a lower electronic state, with the net spin free. The atoms were held in that search, so it can miss a state that is lower only once they have moved. For the states that count it found none more than 0.03 eV lower.", "With r²SCAN+rVV10, VASP also relaxed the states that are stable or nearly so in a larger supercell, of 144 atoms whose images lie 15.6 Å apart, and corrected them likewise. That changed their energies by +0.02 eV at +4, −0.02 eV at +3, +0.08 eV at +2, +0.06 eV at +1, +0.10 eV at 0, +0.03 eV at −1 and +0.09 eV at −2. In that cell they and the perfect crystal were last relaxed with four k-points in place of one, which by itself changed their energies by up to 0.05 eV, except that a state with a trapped or a widely spread carrier kept one, and takes that change from a state without it. HSE06 wasn't run in that cell, and its energies at those charges are given the same changes. Any other charge takes the change of the nearest one that was repeated.", "As the Fermi level rises through the gap, the defect's charge goes from +4 to +2, then 0, then −1, then −2. (+4/+2) lies 0.13 eV above the valence-band top and 1.33 eV below the conduction-band bottom. It takes more than one electron at once, but there the charge +3 lies 0.08 eV higher, so near that a negative U isn't shown. (+2/0) lies 0.32 eV above the valence-band top and 1.14 eV below the conduction-band bottom. It takes more than one electron at once (negative U), and there the charge +1 lies 0.22 eV higher. (0/−1) lies 0.58 eV above the valence-band top and 0.88 eV below the conduction-band bottom. (−1/−2) lies 0.60 eV above the valence-band top and 0.87 eV below the conduction-band bottom.", "Counting from the valence-band top, the study from r²SCAN+rVV10's energies, in HSE06's gap of 1.46 eV on r²SCAN's structure, has (+4/+2) at 0.05 eV; (+2/0) at 0.22 eV; (0/−2) at 0.52 eV.", "At a charge of −2, it has 4 Ge at 2.46 to 2.51 Å, where Se had 3 Ge at 2.54 to 2.57 Å, and one Ge atom has moved 0.8 Å towards the defect's site. At a charge of −1, with one unpaired electron and 40% of the atoms' spin on one Si and one Ge, it has 5 Ge at 2.46 to 2.98 Å, where Se had 3 Ge at 2.54 to 2.57 Å. At a charge of 0, it has 3 Ge at 2.46 to 2.52 Å, where Se had 3 Ge at 2.54 to 2.57 Å. At a charge of +2, it has 2 Se at 2.42 Å and 2 Ge at 2.46 to 2.66 Å, where Se had 3 Ge at 2.54 to 2.57 Å (of which 1 Ge is now 3.05 Å away), and lies 1.0 Å off the site, and one Se atom has moved 0.9 Å towards the defect's site. At a charge of +4, it has 3 Ge at 2.44 to 2.79 Å, 1 S at 2.47 Å and 1 Se at 2.55 Å, where Se had 3 Ge at 2.54 to 2.57 Å (of which 1 Ge is now 5.30 Å away), and lies 2.1 Å off the site, and one Ge atom has moved 0.8 Å away from the defect's site.", "The defect's own relaxation in HSE06 gained 0.04 eV at +4, 0.03 eV at +3, 0.02 eV at +2, 0.03 eV at +1, 0.03 eV at 0, 0.03 eV at −1 and 0.02 eV at −2.", "At a charge of −1 the defect can capture an electron from the conduction-band bottom, which frees 0.87 eV. The atoms then move, by 9.8 amu^½ Å in mass-weighted distance, and give 0.60 eV to phonons, so the emission peaks at 0.27 eV. Of that relaxation, 0.06 eV is the correction for the cell's size, mostly for the ions' polarisation beyond it. The motion and its forces are only those within the cell. By the forces that set off that motion, the phonons' mean energy is 11 meV, and so the Huang–Rhys factor is 52. That makes the band 0.20 eV wide at half its height in the cold, and 0.42 eV at 300 K. The two states' parabolas cross 0.03 eV up, which is the classical barrier to capture without light. Any error in HSE06's gap passes into these energies. Stiff modes rule the phonons' mean energy, so the Huang–Rhys factor is a lower bound. By these energies so much of what the capture frees goes to phonons that it would hardly give light, so its peak and width are only for information. This hybrid's light, as it's calculated here, wasn't checked against measurement.", "That near the valence-band top, and at so high a charge, (+4/+2) may not lie in the gap at all, given the error of the correction for the cell's size.", "The charge −1 is stable by only 0.01 eV, which is within this method's error, so it may not be stable at all."], "on DD-RSH-CAM": ["Our DFT code then relaxed the perfect cell and eight of the defect's structures in DD-RSH-CAM, on the same lattice but without dispersion forces. The perfect cell's atoms moved by up to 0.02 Å, which gained 0.01 eV, and the defect's structures were given the same moves beforehand. The valence-band top and the gap of 1.41 eV are DD-RSH-CAM's by our DFT code for the crystal's own cell, whose atoms were relaxed likewise, but on a k-mesh and with its symmetry kept. That hardly changed the gap. DD-RSH-CAM's share of exact exchange falls from 100% at short range to 8% at long range, which is the inverse of the crystal's electronic permittivity, and is half way between at 0.4 Å.", "At each structure's end our DFT code searched for a lower electronic state, with the net spin free. The atoms were held in that search, so it can miss a state that is lower only once they have moved. For the states that count it found none more than 0.03 eV lower.", "With r²SCAN+rVV10, VASP also relaxed the states that are stable or nearly so in a larger supercell, of 144 atoms whose images lie 15.6 Å apart, and corrected them likewise. That changed their energies by +0.02 eV at +4, −0.02 eV at +3, +0.08 eV at +2, +0.06 eV at +1, +0.10 eV at 0, +0.03 eV at −1 and +0.09 eV at −2. In that cell they and the perfect crystal were last relaxed with four k-points in place of one, which by itself changed their energies by up to 0.05 eV, except that a state with a trapped or a widely spread carrier kept one, and takes that change from a state without it. DD-RSH-CAM wasn't run in that cell, and its energies at those charges are given the same changes. Any other charge takes the change of the nearest one that was repeated.", "As the Fermi level rises through the gap, the defect's charge goes from +4 to +2, then 0, then −1, then −2. (+4/+2) lies 0.14 eV above the valence-band top and 1.27 eV below the conduction-band bottom. It takes more than one electron at once, but there the charge +3 lies 0.09 eV higher, so near that a negative U isn't shown. (+2/0) lies 0.31 eV above the valence-band top and 1.10 eV below the conduction-band bottom. It takes more than one electron at once (negative U), and there the charge +1 lies 0.17 eV higher. (0/−1) lies 0.59 eV above the valence-band top and 0.82 eV below the conduction-band bottom. (−1/−2) lies 0.62 eV above the valence-band top and 0.79 eV below the conduction-band bottom.", "Counting from the valence-band top, the study from r²SCAN+rVV10's energies, in HSE06's gap of 1.5 eV, has (+4/+2) at 0.05 eV; (+2/0) at 0.22 eV; (0/−2) at 0.52 eV. That puts (+4/+2) 1.41 eV, (+2/0) 1.23 eV and (0/−2) 0.93 eV below HSE06's conduction-band bottom.", "At a charge of −2, it has 4 Ge at 2.47 to 2.52 Å, where Se had 3 Ge at 2.56 Å, and one Ge atom has moved 0.8 Å towards the defect's site. At a charge of −1, with one unpaired electron and 37% of the atoms' spin on one Si and one Ge, it has 5 Ge at 2.47 to 2.96 Å, where Se had 3 Ge at 2.56 Å. At a charge of 0, it has 4 Ge at 2.47 to 3.00 Å, where Se had 3 Ge at 2.56 Å. At a charge of +2, it has 2 Se at 2.43 Å and 2 Ge at 2.47 to 2.67 Å, where Se had 3 Ge at 2.56 Å (of which 1 Ge is now 3.04 Å away), and lies 1.0 Å off the site, and one Se atom has moved 0.9 Å towards the defect's site. At a charge of +4, it has 3 Ge at 2.45 to 2.78 Å, 1 S at 2.48 Å and 1 Se at 2.56 Å, where Se had 3 Ge at 2.56 Å (of which 1 Ge is now 5.30 Å away), and lies 2.0 Å off the site, and one Ge atom has moved 0.8 Å away from the defect's site.", "The defect's own relaxation in DD-RSH-CAM gained 0.03 eV at +4, 0.02 eV at +3, 0.02 eV at +2, 0.02 eV at +1, 0.02 eV at 0, 0.02 eV at −1 and 0.02 eV at −2.", "At a charge of −1 the defect can capture an electron from the conduction-band bottom, which frees 0.79 eV. The atoms then move, by 9.7 amu^½ Å in mass-weighted distance, and give 0.53 eV to phonons, so the emission peaks at 0.26 eV. Of that relaxation, 0.06 eV is the correction for the cell's size, mostly for the ions' polarisation beyond it. The motion and its forces are only those within the cell. By the forces that set off that motion, the phonons' mean energy is 11 meV, and so the Huang–Rhys factor is 47. That makes the band 0.18 eV wide at half its height in the cold, and 0.39 eV at 300 K. The two states' parabolas cross 0.03 eV up, which is the classical barrier to capture without light. Any error in DD-RSH-CAM's gap passes into these energies. Stiff modes rule the phonons' mean energy, so the Huang–Rhys factor is a lower bound. By these energies so much of what the capture frees goes to phonons that it would hardly give light, so its peak and width are only for information. This hybrid's light, as it's calculated here, wasn't checked against measurement.", "That near the valence-band top, and at so high a charge, (+4/+2) may not lie in the gap at all, given the error of the correction for the cell's size.", "The charge −1 is stable by only 0.02 eV, which is within this method's error, so it may not be stable at all."]}, "run_times": ["HSE06 single point, with a search for lower states, in our DFT code, 2 runs (64 atoms): 206 to 311 s each on 8 vCPUs (AMD EPYC, Intel Xeon).", "HSE06 relaxation, with a search for lower states, in our DFT code, 9 runs (64 atoms): 131 to 2,344 s each on 8 vCPUs (AMD EPYC, Intel Xeon).", "HSE06 band edges of the host in our DFT code (16 atoms): 18 s on 16 vCPUs (AMD EPYC).", "HSE06 relaxation of the host's own cell in our DFT code (16 atoms): 236 s on 8 vCPUs (Intel Xeon).", "HSE06 band edges of the host in our DFT code (16 atoms): 35 s on 8 vCPUs (AMD EPYC).", "DD-RSH-CAM single point, with a search for lower states, in our DFT code, 2 runs (64 atoms): 152 to 311 s each on 8 vCPUs (AMD EPYC).", "DD-RSH-CAM relaxation, with a search for lower states, in our DFT code, 9 runs (64 atoms): 286 to 2,031 s each on 8 vCPUs (AMD EPYC, Intel Xeon).", "DD-RSH-CAM band edges of the host in our DFT code (16 atoms): 32 s on 16 vCPUs (AMD EPYC).", "DD-RSH-CAM relaxation of the host's own cell in our DFT code (16 atoms): 495 s on 8 vCPUs (Intel Xeon).", "DD-RSH-CAM band edges of the host in our DFT code (16 atoms): 177 s on 8 vCPUs (Intel Xeon).", "HSE06 single point of a reference in our DFT code, 2 runs (2 to 3 atoms): 7 to 17 s each on 8 vCPUs (AMD EPYC).", "r²SCAN+rVV10 single point, with a search for lower states, in our DFT code, 5 runs (64 atoms): 60 to 227 s each on 8 vCPUs (AMD EPYC, Intel Xeon).", "r²SCAN+rVV10 single point of a reference in our DFT code, 2 runs (2 to 3 atoms): 3 s each on 8 vCPUs (AMD EPYC).", "G₀W₀ of the host in our DFT code (16 atoms): 109 s on 16 vCPUs (Intel Xeon).", "G₀W₀ of a doped supercell in our DFT code, 2 runs (64 atoms): 94 to 95 s each on 16 vCPUs (AMD EPYC)."]}